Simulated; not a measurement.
{"material": "amorphous Tb₂Zr₂O₇ on GaN", "family": "amorphous insulators on GaN and silicon carbide", "design": {"channel": "GaN", "host": "Zr", "guest": "Tb", "share": 0.5, "nitrogen": 0}, "what": "one periodic stack of amorphous Tb₂Zr₂O₇ and GaN(0001), with two interfaces", "formula": "Ga120Tb18Zr18H18N120O72", "method": "Quenched from the melt with the learned potential PET-MAD, and partly relaxed in r²SCAN (our DFT code) with the channel's inner planes held. The barriers use this stack's line-up, HSE06 edges for the channel, and dielectric-dependent PBE0 edges for the vibrating glass. The channel is two mirrored halves, whose backs are capped with hydrogen and face each other across a gap.", "check_against_measurements": {"summary": "Barriers for holes were compared with 18 photoemission values from three groups, mostly of simple oxides on GaN. A change of insulator within one group's values was 0.63 eV off, against 1.03 eV for predicting no change, but among the metal oxides alone it was hardly better than predicting no change. Barriers for electrons failed the same check (1.6 eV off, no better than no change), and oxynitrides, the interface's own dipole and the other properties are unchecked.", "properties": {"barrier for holes": {"bar": "missed, with an error in a change of 0.63 eV, where 0.5 was allowed and predicting no change gives 1.03", "least_change_taken_as_resolved": "0.65 eV"}}, "failed": {"barrier for electrons": "an error in a change of 1.63 eV, against a bar of 0.50 and 1.60 for predicting no change"}}, "known_limit": "Against 12 measured cases on GaN and SiC, ten of this method's conduction edges were within about 0.8 eV, as often high as low. MgO's was about 3 eV too low, and that of an oxide of Al and Ti 1.5 eV too high. So a change in the barrier for electrons between insulators was no better than predicting none. Where our DFT code holds a lanthanide's 4f shell in the core, it uses pslibrary's PAW files with an added f projector. That projector was set by agreement with VASP, so a repeat in VASP isn't wholly independent.", "caveats": ["The learned potential treated Tb as Y. DFT has Tb with its 4f shell in the core, so the edges leave out any 4f levels.", "By our own rule, a cell is partly crystallised if its cations' strongest Bragg peak is over half a perfect crystal's. Glassy ones have 0.15 to 0.4 of it, and some lie between.", "The hybrid's gaps of these glasses can miss those of real films by about 2 eV either way. Silica's is 9.9 eV against a measured 8.9 (Afanas'ev and Stesmans, 2000), and MgO's barriers on GaN are 2.3 eV for holes and 0.1 for electrons, against a measured 1.2 and 2.8 (Supardan and colleagues, 2019)."], "against_photoemission": "This very pair wasn't compared. In the check's ZrO₂ on GaN, the insulator's conduction edge over the channel's valence edge is 0.32 eV below one group's measured value, and the barrier for holes is 0.75 eV above one group's measured value. This design may miss by another amount.", "quench_ps": 13.8, "partly_crystallised": false, "strongest_bragg_peak_of_the_cations": 0.364, "barriers_ev": {"electrons": 1.206, "holes": 1.376}, "r2scan_gap_at_one_k_point_ev": 2.15, "largest_force_left_ev_angstrom": 0.046, "structure_from_learned_potential": {"lattice_angstrom": [[9.567, 5.524, 0.0], [-9.567, 5.524, 0.0], [0.0, 0.0, 45.06]], "sites_fractional": [["Ga", 0.0048, 0.502, 0.6244], ["Ga", 0.1709, 0.8376, 0.6252], ["Ga", 0.0071, 0.0093, 0.6225], ["Ga", 0.1711, 0.3359, 0.6218], ["Ga", 0.3369, 0.6688, 0.6208], ["Ga", 0.3374, 0.1694, 0.6222], ["Ga", 0.5025, 0.5051, 0.6212], ["Ga", 0.6787, 0.8423, 0.6223], ["Ga", 0.505, 0.0007, 0.6217], ["Ga", 0.6673, 0.3364, 0.6215], ["Ga", 0.8384, 0.6691, 0.6234], ["Ga", 0.8355, 0.1727, 0.6213], ["N", 0.1689, 0.6713, 0.6093], ["N", 0.3363, 0.0007, 0.6089], ["N", 0.173, 0.1711, 0.6076], ["N", 0.3354, 0.5023, 0.6072], ["N", 0.5068, 0.8349, 0.6083], ["N", 0.5012, 0.3361, 0.6079], ["N", 0.6742, 0.6732, 0.6085], ["N", 0.8411, 0.0085, 0.6076], ["N", 0.6676, 0.1693, 0.6079], ["N", 0.8386, 0.5021, 0.6087], ["N", 0.005, 0.8391, 0.6101], ["N", 0.0042, 0.3376, 0.6086], ["Ga", 0.1663, 0.6674, 0.5656], ["Ga", 0.333, 0.9996, 0.5654], ["Ga", 0.1674, 0.1673, 0.5647], ["Ga", 0.3335, 0.4999, 0.5645], ["Ga", 0.5011, 0.8335, 0.5649], ["Ga", 0.4999, 0.3334, 0.5648], ["Ga", 0.6681, 0.6679, 0.5651], ["Ga", 0.8345, 0.0011, 0.5647], ["Ga", 0.6666, 0.167, 0.5647], ["Ga", 0.8346, 0.5005, 0.5654], ["Ga", 0.0009, 0.8341, 0.5659], ["Ga", 0.0007, 0.3345, 0.5652], ["N", 0.0, 0.5, 0.5508], ["N", 0.1667, 0.8333, 0.5508], ["N", 0.0, 0.0, 0.5508], ["N", 0.1667, 0.3333, 0.5508], ["N", 0.3333, 0.6667, 0.5508], ["N", 0.3333, 0.1667, 0.5508], ["N", 0.5, 0.5, 0.5508], ["N", 0.6667, 0.8333, 0.5508], ["N", 0.5, 0.0, 0.5508], ["N", 0.6667, 0.3333, 0.5508], ["N", 0.8333, 0.6667, 0.5508], ["N", 0.8333, 0.1667, 0.5508], ["Ga", 0.0, 0.5, 0.5074], ["Ga", 0.1667, 0.8333, 0.5074], ["Ga", 0.0, 0.0, 0.5074], ["Ga", 0.1667, 0.3333, 0.5074], ["Ga", 0.3333, 0.6667, 0.5074], ["Ga", 0.3333, 0.1667, 0.5074], ["Ga", 0.5, 0.5, 0.5074], ["Ga", 0.6667, 0.8333, 0.5074], ["Ga", 0.5, 0.0, 0.5074], ["Ga", 0.6667, 0.3333, 0.5074], ["Ga", 0.8333, 0.6667, 0.5074], ["Ga", 0.8333, 0.1667, 0.5074], ["N", 0.1667, 0.6667, 0.4932], ["N", 0.3333, 1.0, 0.4932], ["N", 0.1667, 0.1667, 0.4932], ["N", 0.3333, 0.5, 0.4932], ["N", 0.5, 0.8333, 0.4932], ["N", 0.5, 0.3333, 0.4932], ["N", 0.6667, 0.6667, 0.4932], ["N", 0.8333, 1.0, 0.4932], ["N", 0.6667, 0.1667, 0.4932], ["N", 0.8333, 0.5, 0.4932], ["N", 0.0, 0.8333, 0.4932], ["N", 1.0, 0.3333, 0.4932], ["Ga", 0.1667, 0.6667, 0.4498], ["Ga", 0.3333, 1.0, 0.4498], ["Ga", 0.1667, 0.1667, 0.4498], ["Ga", 0.3333, 0.5, 0.4498], ["Ga", 0.5, 0.8333, 0.4498], ["Ga", 0.5, 0.3333, 0.4498], ["Ga", 0.6667, 0.6667, 0.4498], ["Ga", 0.8333, 1.0, 0.4498], ["Ga", 0.6667, 0.1667, 0.4498], ["Ga", 0.8333, 0.5, 0.4498], ["Ga", 0.0, 0.8333, 0.4498], ["Ga", 1.0, 0.3333, 0.4498], ["N", 0.0, 0.5, 0.4355], ["N", 0.1667, 0.8333, 0.4355], ["N", 0.0, 0.0, 0.4355], ["N", 0.1667, 0.3333, 0.4355], ["N", 0.3333, 0.6667, 0.4355], ["N", 0.3333, 0.1667, 0.4355], ["N", 0.5, 0.5, 0.4355], ["N", 0.6667, 0.8333, 0.4355], ["N", 0.5, 0.0, 0.4355], ["N", 0.6667, 0.3333, 0.4355], ["N", 0.8333, 0.6667, 0.4355], ["N", 0.8333, 0.1667, 0.4355], ["Ga", 0.0, 0.5, 0.3921], ["Ga", 0.1667, 0.8333, 0.3921], ["Ga", 0.0, 0.0, 0.3921], ["Ga", 0.1667, 0.3333, 0.3921], ["Ga", 0.3333, 0.6667, 0.3921], ["Ga", 0.3333, 0.1667, 0.3921], ["Ga", 0.5, 0.5, 0.3921], ["Ga", 0.6667, 0.8333, 0.3921], ["Ga", 0.5, 0.0, 0.3921], ["Ga", 0.6667, 0.3333, 0.3921], ["Ga", 0.8333, 0.6667, 0.3921], ["Ga", 0.8333, 0.1667, 0.3921], ["N", 0.1667, 0.6667, 0.3779], ["N", 0.3333, 1.0, 0.3779], ["N", 0.1667, 0.1667, 0.3779], ["N", 0.3333, 0.5, 0.3779], ["N", 0.5, 0.8333, 0.3779], ["N", 0.5, 0.3333, 0.3779], ["N", 0.6667, 0.6667, 0.3779], ["N", 0.8333, 1.0, 0.3779], ["N", 0.6667, 0.1667, 0.3779], ["N", 0.8333, 0.5, 0.3779], ["N", 0.0, 0.8333, 0.3779], ["N", 1.0, 0.3333, 0.3779], ["H", 0.3333, 1.0, 0.3553], ["H", 0.1667, 0.1667, 0.3553], ["H", 0.3333, 0.5, 0.3553], ["H", 0.5, 0.8333, 0.3553], ["H", 0.6667, 0.6667, 0.3553], ["H", 0.6667, 0.1667, 0.3553], ["H", 0.8333, 0.5, 0.3553], ["H", 0.0, 0.8333, 0.3553], ["H", 1.0, 0.3333, 0.3553], ["Ga", 0.0005, 0.4978, 0.9973], ["Ga", 0.1659, 0.8319, 0.998], ["Ga", 0.9982, 0.9965, 0.9997], ["Ga", 0.1634, 0.3275, 0.9988], ["Ga", 0.3327, 0.6663, 0.0006], ["Ga", 0.3275, 0.1651, 0.0021], ["Ga", 0.4959, 0.4957, 1.0], ["Ga", 0.664, 0.8323, 0.9995], ["Ga", 0.5013, 0.002, 0.001], ["Ga", 0.6721, 0.3363, 0.001], ["Ga", 0.8262, 0.6669, 0.9991], ["Ga", 0.8335, 0.1692, 0.9994], ["N", 0.1636, 0.6655, 0.0133], ["N", 0.3306, 0.9976, 0.014], ["N", 0.162, 0.1628, 0.015], ["N", 0.3304, 0.4973, 0.0141], ["N", 0.4997, 0.8346, 0.0141], ["N", 0.5001, 0.3309, 0.0141], ["N", 0.6617, 0.6655, 0.0145], ["N", 0.8316, 0.9996, 0.0133], ["N", 0.6674, 0.1673, 0.0148], ["N", 0.8366, 0.5039, 0.0132], ["N", 0.9985, 0.8297, 0.0134], ["N", 0.9992, 0.3341, 0.0137], ["Ga", 0.1655, 0.6663, 0.0569], ["Ga", 0.3325, 0.9989, 0.0575], ["Ga", 0.1655, 0.1663, 0.0579], ["Ga", 0.3327, 0.4992, 0.0573], ["Ga", 0.5001, 0.8332, 0.0576], ["Ga", 0.5004, 0.3334, 0.0576], ["Ga", 0.6663, 0.6667, 0.0575], ["Ga", 0.8332, 0.0002, 0.057], ["Ga", 0.6672, 0.1668, 0.0578], ["Ga", 0.8348, 0.5012, 0.057], ["Ga", 0.0002, 0.8328, 0.0569], ["Ga", 0.0001, 0.334, 0.057], ["N", 0.0, 0.5, 0.0718], ["N", 0.1667, 0.8333, 0.0718], ["N", 0.0, 0.0, 0.0718], ["N", 0.1667, 0.3333, 0.0718], ["N", 0.3333, 0.6667, 0.0718], ["N", 0.3333, 0.1667, 0.0718], ["N", 0.5, 0.5, 0.0718], ["N", 0.6667, 0.8333, 0.0718], ["N", 0.5, 0.0, 0.0718], ["N", 0.6667, 0.3333, 0.0718], ["N", 0.8333, 0.6667, 0.0718], ["N", 0.8333, 0.1667, 0.0718], ["Ga", 0.0, 0.5, 0.1153], ["Ga", 0.1667, 0.8333, 0.1153], ["Ga", 0.0, 0.0, 0.1153], ["Ga", 0.1667, 0.3333, 0.1153], ["Ga", 0.3333, 0.6667, 0.1153], ["Ga", 0.3333, 0.1667, 0.1153], ["Ga", 0.5, 0.5, 0.1153], ["Ga", 0.6667, 0.8333, 0.1153], ["Ga", 0.5, 0.0, 0.1153], ["Ga", 0.6667, 0.3333, 0.1153], ["Ga", 0.8333, 0.6667, 0.1153], ["Ga", 0.8333, 0.1667, 0.1153], ["N", 0.1667, 0.6667, 0.1295], ["N", 0.3333, 1.0, 0.1295], ["N", 0.1667, 0.1667, 0.1295], ["N", 0.3333, 0.5, 0.1295], ["N", 0.5, 0.8333, 0.1295], ["N", 0.5, 0.3333, 0.1295], ["N", 0.6667, 0.6667, 0.1295], ["N", 0.8333, 1.0, 0.1295], ["N", 0.6667, 0.1667, 0.1295], ["N", 0.8333, 0.5, 0.1295], ["N", 0.0, 0.8333, 0.1295], ["N", 1.0, 0.3333, 0.1295], ["Ga", 0.1667, 0.6667, 0.1729], ["Ga", 0.3333, 1.0, 0.1729], ["Ga", 0.1667, 0.1667, 0.1729], ["Ga", 0.3333, 0.5, 0.1729], ["Ga", 0.5, 0.8333, 0.1729], ["Ga", 0.5, 0.3333, 0.1729], ["Ga", 0.6667, 0.6667, 0.1729], ["Ga", 0.8333, 1.0, 0.1729], ["Ga", 0.6667, 0.1667, 0.1729], ["Ga", 0.8333, 0.5, 0.1729], ["Ga", 0.0, 0.8333, 0.1729], ["Ga", 1.0, 0.3333, 0.1729], ["N", 0.0, 0.5, 0.1871], ["N", 0.1667, 0.8333, 0.1871], ["N", 0.0, 0.0, 0.1871], ["N", 0.1667, 0.3333, 0.1871], ["N", 0.3333, 0.6667, 0.1871], ["N", 0.3333, 0.1667, 0.1871], ["N", 0.5, 0.5, 0.1871], ["N", 0.6667, 0.8333, 0.1871], ["N", 0.5, 0.0, 0.1871], ["N", 0.6667, 0.3333, 0.1871], ["N", 0.8333, 0.6667, 0.1871], ["N", 0.8333, 0.1667, 0.1871], ["Ga", 0.0, 0.5, 0.2306], ["Ga", 0.1667, 0.8333, 0.2306], ["Ga", 0.0, 0.0, 0.2306], ["Ga", 0.1667, 0.3333, 0.2306], ["Ga", 0.3333, 0.6667, 0.2306], ["Ga", 0.3333, 0.1667, 0.2306], ["Ga", 0.5, 0.5, 0.2306], ["Ga", 0.6667, 0.8333, 0.2306], ["Ga", 0.5, 0.0, 0.2306], ["Ga", 0.6667, 0.3333, 0.2306], ["Ga", 0.8333, 0.6667, 0.2306], ["Ga", 0.8333, 0.1667, 0.2306], ["N", 0.1667, 0.6667, 0.2448], ["N", 0.3333, 1.0, 0.2448], ["N", 0.1667, 0.1667, 0.2448], ["N", 0.3333, 0.5, 0.2448], ["N", 0.5, 0.8333, 0.2448], ["N", 0.5, 0.3333, 0.2448], ["N", 0.6667, 0.6667, 0.2448], ["N", 0.8333, 1.0, 0.2448], ["N", 0.6667, 0.1667, 0.2448], ["N", 0.8333, 0.5, 0.2448], ["N", 0.0, 0.8333, 0.2448], ["N", 1.0, 0.3333, 0.2448], ["H", 0.3333, 1.0, 0.2674], ["H", 0.1667, 0.1667, 0.2674], ["H", 0.3333, 0.5, 0.2674], ["H", 0.5, 0.8333, 0.2674], ["H", 0.6667, 0.6667, 0.2674], ["H", 0.6667, 0.1667, 0.2674], ["H", 0.8333, 0.5, 0.2674], ["H", 0.0, 0.8333, 0.2674], ["H", 1.0, 0.3333, 0.2674], ["O", 0.7882, 0.608, 0.8423], ["O", 0.4977, 0.492, 0.9592], ["O", 0.8668, 0.212, 0.7191], ["Zr", 0.7633, 0.2897, 0.6941], ["O", 0.4773, 0.8804, 0.8821], ["O", 0.8487, 0.652, 0.6641], ["O", 0.1758, 0.8397, 0.6678], ["O", 0.1661, 0.8344, 0.9554], ["O", 0.5906, 0.1603, 0.7174], ["O", 0.6866, 0.2885, 0.8494], ["Zr", 0.7825, 0.2386, 0.818], ["Tb", 0.1952, 0.485, 0.8074], ["O", 0.3329, 0.0883, 0.7851], ["O", 0.6729, 0.6704, 0.714], ["Zr", 0.6952, 0.946, 0.8622], ["O", 0.6711, 0.2297, 0.781], ["Tb", 0.3444, 0.2346, 0.8215], ["Tb", 0.0478, 0.272, 0.7511], ["O", 0.3243, 0.1499, 0.6634], ["O", 0.0205, 0.0822, 0.7187], ["O", 0.1442, 0.626, 0.7144], ["O", 0.5184, 0.5174, 0.6611], ["Tb", 0.3758, 0.9125, 0.8112], ["O", 0.0369, 0.1018, 0.9024], ["Zr", 0.3607, 0.9986, 0.6892], ["Zr", 0.6506, 0.5093, 0.6883], ["O", 0.1569, 0.315, 0.959], ["O", 0.7457, 0.8608, 0.897], ["O", 0.7251, 0.9278, 0.723], ["Zr", 0.4958, 0.1894, 0.9426], ["O", 0.7082, 0.6053, 0.9006], ["O", 0.8788, 0.5041, 0.8946], ["Tb", 0.6681, 0.0585, 0.7538], ["O", 0.8268, 0.8934, 0.8354], ["O", 0.2153, 0.657, 0.8995], ["Zr", 0.2963, 0.7025, 0.7524], ["O", 0.433, 0.6033, 0.9085], ["O", 0.5072, 0.4171, 0.848], ["Zr", 0.3795, 0.6656, 0.8707], ["O", 0.6087, 0.0318, 0.8334], ["Tb", 0.0502, 0.5367, 0.8665], ["O", 0.3802, 0.8701, 0.7165], ["Zr", 0.5303, 0.099, 0.8743], ["O", 0.6011, 0.2771, 0.9029], ["Zr", 0.6765, 0.4491, 0.8719], ["O", 0.8001, 0.6643, 0.9583], ["Tb", 0.8253, 0.3102, 0.9242], ["O", 0.9725, 0.9436, 0.7754], ["O", 0.517, 0.3882, 0.7204], ["Zr", 0.8629, 0.0525, 0.6886], ["O", 0.3899, 0.0778, 0.8441], ["O", 0.285, 0.089, 0.7203], ["Tb", 0.8409, 0.0133, 0.9342], ["O", 0.6821, 0.3305, 0.9595], ["O", 0.9774, 0.7873, 0.7251], ["Zr", 0.9705, 0.0625, 0.8104], ["O", 0.1814, 0.3398, 0.6629], ["O", 0.3865, 0.629, 0.7185], ["O", 0.89, 0.147, 0.8451], ["O", 0.5532, 0.7326, 0.8458], ["Tb", 0.1563, 0.9412, 0.7569], ["Tb", 0.3539, 0.8416, 0.9297], ["Tb", 0.6146, 0.607, 0.8175], ["O", 0.128, 0.4882, 0.7622], ["O", 0.4981, 0.0216, 0.9594], ["O", 0.9914, 0.9815, 0.959], ["O", 0.8552, 0.1295, 0.7847], ["O", 0.0413, 0.8265, 0.9005], ["O", 0.2041, 0.7918, 0.7758], ["O", 0.2567, 0.6882, 0.8361], ["Tb", 0.2078, 0.4902, 0.9342], ["O", 0.6905, 0.6966, 0.7725], ["Tb", 0.5014, 0.244, 0.7556], ["O", 0.8231, 0.4819, 0.7093], ["Tb", 0.8708, 0.789, 0.8732], ["O", 0.8255, 0.1843, 0.6626], ["O", 0.0026, 0.4963, 0.9548], ["Tb", 0.4882, 0.5408, 0.7482], ["O", 0.3742, 0.0429, 0.9094], ["Zr", 0.0655, 0.2372, 0.8714], ["O", 0.3433, 0.657, 0.6618], ["O", 0.7118, 0.8859, 0.6628], ["Tb", 0.1542, 0.0166, 0.9281], ["Tb", 0.9627, 0.6592, 0.9338], ["O", 0.3298, 0.6788, 0.9601], ["O", 0.2227, 0.3544, 0.7177], ["Zr", 0.2114, 0.5102, 0.6903], ["Zr", 0.1966, 0.1884, 0.6921], ["O", 0.1282, 0.1289, 0.842], ["O", 0.0205, 0.0548, 0.663], ["O", 0.1462, 0.259, 0.793], ["O", 0.323, 0.1655, 0.9601], ["O", 0.0229, 0.3608, 0.8982], ["O", 0.7224, 0.1039, 0.8943], ["O", 0.9718, 0.4118, 0.8244], ["O", 0.4992, 0.9827, 0.6627], ["O", 0.4803, 0.8925, 0.772], ["Zr", 0.003, 0.6616, 0.6937], ["Zr", 0.8191, 0.8172, 0.742], ["O", 0.4847, 0.3994, 0.7852], ["O", 0.6622, 0.829, 0.9576], ["O", 0.6622, 0.3405, 0.6625], ["O", 0.8282, 0.1721, 0.9584], ["Zr", 0.6124, 0.6501, 0.9341], ["Tb", 0.5201, 0.8069, 0.6901], ["O", 0.0258, 0.5052, 0.6658], ["O", 0.3862, 0.6142, 0.7808], ["O", 0.2244, 0.4411, 0.8572]]}, "structure_after_r2scan": {"lattice_angstrom": [[9.567, 5.524, 0.0], [-9.567, 5.524, 0.0], [0.0, 0.0, 45.06]], "sites_fractional": [["Ga", 0.0044, 0.5, 0.6244], ["Ga", 0.1709, 0.8359, 0.6257], ["Ga", 0.0072, 0.0078, 0.6228], ["Ga", 0.1706, 0.3339, 0.6223], ["Ga", 0.3359, 0.6661, 0.621], ["Ga", 0.3379, 0.168, 0.6228], ["Ga", 0.5021, 0.503, 0.6213], ["Ga", 0.6789, 0.8402, 0.6224], ["Ga", 0.5049, 0.9988, 0.622], ["Ga", 0.6672, 0.3347, 0.6215], ["Ga", 0.8379, 0.6672, 0.6235], ["Ga", 0.8353, 0.1709, 0.6213], ["N", 0.1687, 0.6698, 0.6095], ["N", 0.3363, 0.9991, 0.6093], ["N", 0.1734, 0.1698, 0.608], ["N", 0.3348, 0.5001, 0.6074], ["N", 0.5065, 0.8327, 0.6085], ["N", 0.5012, 0.3344, 0.6079], ["N", 0.6738, 0.6711, 0.6086], ["N", 0.8413, 0.0071, 0.6077], ["N", 0.6674, 0.1676, 0.608], ["N", 0.8384, 0.5005, 0.6088], ["N", 0.0051, 0.8375, 0.6104], ["N", 0.0043, 0.3359, 0.6086], ["Ga", 0.1662, 0.6673, 0.5657], ["Ga", 0.3331, 0.9994, 0.5656], ["Ga", 0.1676, 0.1673, 0.565], ["Ga", 0.3333, 0.4996, 0.5646], ["Ga", 0.5011, 0.8332, 0.565], ["Ga", 0.4997, 0.3331, 0.5649], ["Ga", 0.6681, 0.6675, 0.5652], ["Ga", 0.8346, 0.001, 0.5648], ["Ga", 0.6665, 0.1668, 0.5648], ["Ga", 0.8345, 0.5003, 0.5654], ["Ga", 0.001, 0.834, 0.566], ["Ga", 0.0009, 0.3343, 0.5652], ["N", 0.0, 0.5, 0.5508], ["N", 0.1667, 0.8333, 0.5508], ["N", 0.0, 0.0, 0.5508], ["N", 0.1667, 0.3333, 0.5508], ["N", 0.3333, 0.6667, 0.5508], ["N", 0.3333, 0.1667, 0.5508], ["N", 0.5, 0.5, 0.5508], ["N", 0.6667, 0.8333, 0.5508], ["N", 0.5, 0.0, 0.5508], ["N", 0.6667, 0.3333, 0.5508], ["N", 0.8333, 0.6667, 0.5508], ["N", 0.8333, 0.1667, 0.5508], ["Ga", 0.0, 0.5, 0.5074], ["Ga", 0.1667, 0.8333, 0.5074], ["Ga", 0.0, 0.0, 0.5074], ["Ga", 0.1667, 0.3333, 0.5074], ["Ga", 0.3333, 0.6667, 0.5074], ["Ga", 0.3333, 0.1667, 0.5074], ["Ga", 0.5, 0.5, 0.5074], ["Ga", 0.6667, 0.8333, 0.5074], ["Ga", 0.5, 0.0, 0.5074], ["Ga", 0.6667, 0.3333, 0.5074], ["Ga", 0.8333, 0.6667, 0.5074], ["Ga", 0.8333, 0.1667, 0.5074], ["N", 0.1667, 0.6667, 0.4932], ["N", 0.3333, 1.0, 0.4932], ["N", 0.1667, 0.1667, 0.4932], ["N", 0.3333, 0.5, 0.4932], ["N", 0.5, 0.8333, 0.4932], ["N", 0.5, 0.3333, 0.4932], ["N", 0.6667, 0.6667, 0.4932], ["N", 0.8333, 1.0, 0.4932], ["N", 0.6667, 0.1667, 0.4932], ["N", 0.8333, 0.5, 0.4932], ["N", 0.0, 0.8333, 0.4932], ["N", 1.0, 0.3333, 0.4932], ["Ga", 0.1667, 0.6667, 0.4498], ["Ga", 0.3333, 1.0, 0.4498], ["Ga", 0.1667, 0.1667, 0.4498], ["Ga", 0.3333, 0.5, 0.4498], ["Ga", 0.5, 0.8333, 0.4498], ["Ga", 0.5, 0.3333, 0.4498], ["Ga", 0.6667, 0.6667, 0.4498], ["Ga", 0.8333, 1.0, 0.4498], ["Ga", 0.6667, 0.1667, 0.4498], ["Ga", 0.8333, 0.5, 0.4498], ["Ga", 0.0, 0.8333, 0.4498], ["Ga", 1.0, 0.3333, 0.4498], ["N", 0.0, 0.5, 0.4355], ["N", 0.1667, 0.8333, 0.4355], ["N", 0.0, 0.0, 0.4355], ["N", 0.1667, 0.3333, 0.4355], ["N", 0.3333, 0.6667, 0.4355], ["N", 0.3333, 0.1667, 0.4355], ["N", 0.5, 0.5, 0.4355], ["N", 0.6667, 0.8333, 0.4355], ["N", 0.5, 0.0, 0.4355], ["N", 0.6667, 0.3333, 0.4355], ["N", 0.8333, 0.6667, 0.4355], ["N", 0.8333, 0.1667, 0.4355], ["Ga", 0.0, 0.5, 0.3921], ["Ga", 0.1667, 0.8333, 0.3921], ["Ga", 0.0, 0.0, 0.3921], ["Ga", 0.1667, 0.3333, 0.3921], ["Ga", 0.3333, 0.6667, 0.3921], ["Ga", 0.3333, 0.1667, 0.3921], ["Ga", 0.5, 0.5, 0.3921], ["Ga", 0.6667, 0.8333, 0.3921], ["Ga", 0.5, 0.0, 0.3921], ["Ga", 0.6667, 0.3333, 0.3921], ["Ga", 0.8333, 0.6667, 0.3921], ["Ga", 0.8333, 0.1667, 0.3921], ["N", 0.1667, 0.6667, 0.3779], ["N", 0.3333, 1.0, 0.3779], ["N", 0.1667, 0.1667, 0.3779], ["N", 0.3333, 0.5, 0.3779], ["N", 0.5, 0.8333, 0.3779], ["N", 0.5, 0.3333, 0.3779], ["N", 0.6667, 0.6667, 0.3779], ["N", 0.8333, 1.0, 0.3779], ["N", 0.6667, 0.1667, 0.3779], ["N", 0.8333, 0.5, 0.3779], ["N", 0.0, 0.8333, 0.3779], ["N", 1.0, 0.3333, 0.3779], ["H", 0.3333, 1.0, 0.3553], ["H", 0.1667, 0.1667, 0.3553], ["H", 0.3333, 0.5, 0.3553], ["H", 0.5, 0.8333, 0.3553], ["H", 0.6667, 0.6667, 0.3553], ["H", 0.6667, 0.1667, 0.3553], ["H", 0.8333, 0.5, 0.3553], ["H", 0.0, 0.8333, 0.3553], ["H", 1.0, 0.3333, 0.3553], ["Ga", 0.9986, 0.4968, 0.9976], ["Ga", 0.1637, 0.8313, 0.9982], ["Ga", 0.9963, 0.9961, 0.9999], ["Ga", 0.1613, 0.3268, 0.9994], ["Ga", 0.3298, 0.6649, 0.0008], ["Ga", 0.3257, 0.1648, 0.0023], ["Ga", 0.4936, 0.4957, 0.0002], ["Ga", 0.6618, 0.8313, 0.9996], ["Ga", 0.499, 0.0007, 0.0014], ["Ga", 0.6693, 0.3351, 0.0011], ["Ga", 0.8234, 0.6661, 0.9991], ["Ga", 0.8314, 0.1684, 0.9996], ["N", 0.1616, 0.665, 0.0136], ["N", 0.3287, 0.9971, 0.0142], ["N", 0.1603, 0.1619, 0.0153], ["N", 0.3284, 0.4968, 0.0144], ["N", 0.4976, 0.8334, 0.0142], ["N", 0.4982, 0.3309, 0.0142], ["N", 0.6596, 0.6649, 0.0146], ["N", 0.8296, 0.9988, 0.0134], ["N", 0.6652, 0.1666, 0.0149], ["N", 0.8345, 0.503, 0.0132], ["N", 0.9962, 0.8289, 0.0134], ["N", 0.997, 0.3332, 0.0141], ["Ga", 0.1652, 0.6663, 0.0569], ["Ga", 0.3321, 0.9989, 0.0576], ["Ga", 0.1653, 0.1663, 0.058], ["Ga", 0.3325, 0.4994, 0.0574], ["Ga", 0.5, 0.8332, 0.0576], ["Ga", 0.5002, 0.3334, 0.0577], ["Ga", 0.666, 0.6666, 0.0576], ["Ga", 0.8329, 0.0001, 0.057], ["Ga", 0.667, 0.1667, 0.0578], ["Ga", 0.8346, 0.5012, 0.0569], ["Ga", 0.9998, 0.8326, 0.0569], ["Ga", 0.9998, 0.3339, 0.0571], ["N", 0.0, 0.5, 0.0718], ["N", 0.1667, 0.8333, 0.0718], ["N", 0.0, 0.0, 0.0718], ["N", 0.1667, 0.3333, 0.0718], ["N", 0.3333, 0.6667, 0.0718], ["N", 0.3333, 0.1667, 0.0718], ["N", 0.5, 0.5, 0.0718], ["N", 0.6667, 0.8333, 0.0718], ["N", 0.5, 0.0, 0.0718], ["N", 0.6667, 0.3333, 0.0718], ["N", 0.8333, 0.6667, 0.0718], ["N", 0.8333, 0.1667, 0.0718], ["Ga", 0.0, 0.5, 0.1153], ["Ga", 0.1667, 0.8333, 0.1153], ["Ga", 0.0, 0.0, 0.1153], ["Ga", 0.1667, 0.3333, 0.1153], ["Ga", 0.3333, 0.6667, 0.1153], ["Ga", 0.3333, 0.1667, 0.1153], ["Ga", 0.5, 0.5, 0.1153], ["Ga", 0.6667, 0.8333, 0.1153], ["Ga", 0.5, 0.0, 0.1153], ["Ga", 0.6667, 0.3333, 0.1153], ["Ga", 0.8333, 0.6667, 0.1153], ["Ga", 0.8333, 0.1667, 0.1153], ["N", 0.1667, 0.6667, 0.1295], ["N", 0.3333, 1.0, 0.1295], ["N", 0.1667, 0.1667, 0.1295], ["N", 0.3333, 0.5, 0.1295], ["N", 0.5, 0.8333, 0.1295], ["N", 0.5, 0.3333, 0.1295], ["N", 0.6667, 0.6667, 0.1295], ["N", 0.8333, 1.0, 0.1295], ["N", 0.6667, 0.1667, 0.1295], ["N", 0.8333, 0.5, 0.1295], ["N", 0.0, 0.8333, 0.1295], ["N", 1.0, 0.3333, 0.1295], ["Ga", 0.1667, 0.6667, 0.1729], ["Ga", 0.3333, 1.0, 0.1729], ["Ga", 0.1667, 0.1667, 0.1729], ["Ga", 0.3333, 0.5, 0.1729], ["Ga", 0.5, 0.8333, 0.1729], ["Ga", 0.5, 0.3333, 0.1729], ["Ga", 0.6667, 0.6667, 0.1729], ["Ga", 0.8333, 1.0, 0.1729], ["Ga", 0.6667, 0.1667, 0.1729], ["Ga", 0.8333, 0.5, 0.1729], ["Ga", 0.0, 0.8333, 0.1729], ["Ga", 1.0, 0.3333, 0.1729], ["N", 0.0, 0.5, 0.1871], ["N", 0.1667, 0.8333, 0.1871], ["N", 0.0, 0.0, 0.1871], ["N", 0.1667, 0.3333, 0.1871], ["N", 0.3333, 0.6667, 0.1871], ["N", 0.3333, 0.1667, 0.1871], ["N", 0.5, 0.5, 0.1871], ["N", 0.6667, 0.8333, 0.1871], ["N", 0.5, 0.0, 0.1871], ["N", 0.6667, 0.3333, 0.1871], ["N", 0.8333, 0.6667, 0.1871], ["N", 0.8333, 0.1667, 0.1871], ["Ga", 0.0, 0.5, 0.2306], ["Ga", 0.1667, 0.8333, 0.2306], ["Ga", 0.0, 0.0, 0.2306], ["Ga", 0.1667, 0.3333, 0.2306], ["Ga", 0.3333, 0.6667, 0.2306], ["Ga", 0.3333, 0.1667, 0.2306], ["Ga", 0.5, 0.5, 0.2306], ["Ga", 0.6667, 0.8333, 0.2306], ["Ga", 0.5, 0.0, 0.2306], ["Ga", 0.6667, 0.3333, 0.2306], ["Ga", 0.8333, 0.6667, 0.2306], ["Ga", 0.8333, 0.1667, 0.2306], ["N", 0.1667, 0.6667, 0.2448], ["N", 0.3333, 1.0, 0.2448], ["N", 0.1667, 0.1667, 0.2448], ["N", 0.3333, 0.5, 0.2448], ["N", 0.5, 0.8333, 0.2448], ["N", 0.5, 0.3333, 0.2448], ["N", 0.6667, 0.6667, 0.2448], ["N", 0.8333, 1.0, 0.2448], ["N", 0.6667, 0.1667, 0.2448], ["N", 0.8333, 0.5, 0.2448], ["N", 0.0, 0.8333, 0.2448], ["N", 1.0, 0.3333, 0.2448], ["H", 0.3333, 1.0, 0.2674], ["H", 0.1667, 0.1667, 0.2674], ["H", 0.3333, 0.5, 0.2674], ["H", 0.5, 0.8333, 0.2674], ["H", 0.6667, 0.6667, 0.2674], ["H", 0.6667, 0.1667, 0.2674], ["H", 0.8333, 0.5, 0.2674], ["H", 0.0, 0.8333, 0.2674], ["H", 1.0, 0.3333, 0.2674], ["O", 0.7767, 0.5967, 0.8418], ["O", 0.4926, 0.4936, 0.9595], ["O", 0.8616, 0.2048, 0.7189], ["Zr", 0.7615, 0.2846, 0.6937], ["O", 0.4695, 0.8742, 0.8819], ["O", 0.8453, 0.6484, 0.6642], ["O", 0.1758, 0.8368, 0.6684], ["O", 0.1624, 0.8323, 0.9558], ["O", 0.5862, 0.154, 0.7168], ["O", 0.6817, 0.282, 0.85], ["Zr", 0.7722, 0.2281, 0.8179], ["Tb", 0.1869, 0.4787, 0.8074], ["O", 0.3217, 0.0762, 0.7857], ["O", 0.6613, 0.6615, 0.7135], ["Zr", 0.6831, 0.9355, 0.8621], ["O", 0.6588, 0.2181, 0.7812], ["Tb", 0.3302, 0.2238, 0.8216], ["Tb", 0.042, 0.2637, 0.7511], ["O", 0.326, 0.1476, 0.664], ["O", 0.0222, 0.0805, 0.7188], ["O", 0.1423, 0.6259, 0.7145], ["O", 0.5142, 0.5118, 0.6613], ["Tb", 0.3655, 0.905, 0.8118], ["O", 0.0369, 0.1085, 0.9029], ["Zr", 0.365, 0.9977, 0.6897], ["Zr", 0.6474, 0.5027, 0.688], ["O", 0.1519, 0.3103, 0.9599], ["O", 0.7399, 0.8557, 0.897], ["O", 0.7245, 0.9222, 0.723], ["Zr", 0.49, 0.1822, 0.9427], ["O", 0.694, 0.5969, 0.8999], ["O", 0.8694, 0.5027, 0.8952], ["Tb", 0.6586, 0.0489, 0.7531], ["O", 0.8129, 0.8818, 0.8349], ["O", 0.2049, 0.6513, 0.8993], ["Zr", 0.2939, 0.6991, 0.7526], ["O", 0.4243, 0.6024, 0.909], ["O", 0.4947, 0.4068, 0.8481], ["Zr", 0.3678, 0.6575, 0.8706], ["O", 0.5998, 0.0253, 0.8337], ["Tb", 0.0379, 0.5331, 0.866], ["O", 0.3851, 0.8694, 0.7172], ["Zr", 0.5239, 0.0933, 0.8744], ["O", 0.5941, 0.2721, 0.903], ["Zr", 0.6643, 0.44, 0.8716], ["O", 0.7952, 0.6617, 0.9584], ["Tb", 0.8162, 0.3057, 0.9239], ["O", 0.9622, 0.9326, 0.7756], ["O", 0.514, 0.3793, 0.7198], ["Zr", 0.8625, 0.0475, 0.6884], ["O", 0.3812, 0.0722, 0.8448], ["O", 0.2837, 0.0832, 0.7209], ["Tb", 0.8371, 0.0122, 0.934], ["O", 0.6739, 0.3259, 0.9598], ["O", 0.9682, 0.7754, 0.7252], ["Zr", 0.9572, 0.0514, 0.8104], ["O", 0.1786, 0.3359, 0.6635], ["O", 0.3803, 0.6238, 0.7187], ["O", 0.876, 0.1354, 0.8452], ["O", 0.5428, 0.7231, 0.8463], ["Tb", 0.1467, 0.9312, 0.7565], ["Tb", 0.3481, 0.835, 0.9294], ["Tb", 0.6016, 0.5976, 0.8168], ["O", 0.1237, 0.4815, 0.7616], ["O", 0.4927, 0.0157, 0.96], ["O", 0.9879, 0.9801, 0.9593], ["O", 0.845, 0.1211, 0.7846], ["O", 0.0341, 0.824, 0.9006], ["O", 0.1958, 0.7819, 0.7761], ["O", 0.2462, 0.6816, 0.8363], ["Tb", 0.1989, 0.4822, 0.9338], ["O", 0.6808, 0.6831, 0.7718], ["Tb", 0.4903, 0.2321, 0.7556], ["O", 0.8208, 0.476, 0.7091], ["Tb", 0.8608, 0.7783, 0.8726], ["O", 0.8246, 0.1791, 0.6626], ["O", 0.9992, 0.4924, 0.9553], ["Tb", 0.476, 0.5275, 0.7473], ["O", 0.3688, 0.0378, 0.9097], ["Zr", 0.0552, 0.2331, 0.8705], ["O", 0.3382, 0.6514, 0.662], ["O", 0.7139, 0.8803, 0.6629], ["Tb", 0.1502, 0.0162, 0.9276], ["Tb", 0.9593, 0.6565, 0.9341], ["O", 0.3217, 0.6717, 0.9604], ["O", 0.2249, 0.3516, 0.7186], ["Zr", 0.2068, 0.5062, 0.6906], ["Zr", 0.198, 0.1865, 0.6923], ["O", 0.1116, 0.1144, 0.8423], ["O", 0.0208, 0.0503, 0.6634], ["O", 0.1349, 0.251, 0.7943], ["O", 0.3199, 0.162, 0.9606], ["O", 0.0122, 0.3567, 0.8975], ["O", 0.713, 0.0964, 0.8949], ["O", 0.9627, 0.4, 0.8247], ["O", 0.5002, 0.9784, 0.6629], ["O", 0.4732, 0.8837, 0.773], ["Zr", 0.0005, 0.6576, 0.6933], ["Zr", 0.8093, 0.8043, 0.7418], ["O", 0.4713, 0.3869, 0.7851], ["O", 0.6589, 0.8267, 0.9579], ["O", 0.659, 0.3351, 0.6624], ["O", 0.8226, 0.1697, 0.9588], ["Zr", 0.6058, 0.6483, 0.9338], ["Tb", 0.5192, 0.7985, 0.6898], ["O", 0.022, 0.4998, 0.6659], ["O", 0.381, 0.6079, 0.7813], ["O", 0.2179, 0.4347, 0.8577]]}, "definitions": "The barrier for holes is the channel's valence edge less the insulator's, and that for electrons is the insulator's conduction edge less the channel's. By our own rule, the glass's valence edge passes over one filled level for every 20 anions, which in oxides usually puts it 0.2 to 0.7 eV under the highest, and with nitrogen can put it further. Its conduction edge passes over up to as many empty levels that are spread over fewer than ten atoms.", "run_times": ["r²SCAN and HSE06 on the channel's crystal in our DFT code (4 atoms): 11 s on 16 vCPUs (Intel Xeon).", "melt, quench and vibrations of the glass with PET-MAD, 6 runs (99 atoms): 1,735 to 2,112 s each on 4 vCPUs (AMD EPYC).", "r²SCAN relaxation of the glass in our DFT code, 6 runs (99 atoms): 148 to 785 s each on 16 vCPUs (AMD EPYC).", "levels of the glass in our DFT code, once with HSE06 and twice with dielectric-dependent PBE0, 6 runs (99 atoms): 229 to 512 s each on 16 vCPUs (AMD EPYC, Intel Xeon).", "melt and quench of the insulator on the channel with PET-MAD, 10 runs (276 atoms): 884 to 5,832 s each on 16 vCPUs (AMD EPYC, Intel Xeon).", "r²SCAN relaxation of the stack in our DFT code, 10 runs (366 atoms): 311 to 855 s each on 16 vCPUs (AMD EPYC, Intel Xeon)."]}